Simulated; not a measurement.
{"series": "Core levels after a step on Si₀.₅Ge₀.₅(100)-(2×1), with one H on each dimer atom: SiH₂L₂ binds at Si–H and loses L as HL", "what_changes": "the ligand L", "about": "These values are gathered from the members' own records, and the series may have further members that aren't given here. A pair of members is compared in the methods that have both. The methods disagree on it if two put it in opposite orders, each by more than any stated margin, and it's otherwise too close to tell if one is within that margin. Signs are counted likewise. A percentage is null where the mean size is within the margin. Agreement between methods doesn't show that they're right.", "quantities": [{"quantity": "Si 2p3/2 binding energy from the clean face's vacuum level, in eV", "methods_and_checks": ["Plane-wave PAW DFT in VASP 6.6.1, as the difference of total energies with and without a core hole, corrected on a surface for the hole's periodic images. Each functional takes the same structure, which r²SCAN+rVV10 in our DFT code relaxed, mostly from a learned potential's proposal. Each element's binding energies are tied to one measured line, so the functionals' agreement on their size shows little, and it's their changes between members that test them. The runs have a frozen core, and on our test molecules r²SCAN's 2p shifts of Al, Si, P and S were on average 6 to 7% larger than all-electron PySCF's, by up to 0.6 eV, and some metals' were off by as large a share or more. A small shift whose initial- and final-state parts nearly cancel can be off by a larger one. A member with unlike atoms of an element gives the sort that its note names. Unless the quantity names an element, that atom can be of another element from one member to the next, as the one that binds comes first. Outside metals each face has its own zero, its vacuum level, so a change of binding energy between faces includes that of their potentials, and spectra wouldn't show it as it stands. Members can differ in their site and coverage, and their own records have the known errors."], "members": [{"member": "Cl", "note": "2p3/2 of Si in ClH2Si, bonded to 2 H and Cl, and to Si of the surface; its sort is unchecked against measurements", "r²SCAN": 105.56, "HSE06": 105.6, "PBEsol": 105.5}, {"member": "NEt₂", "note": "2p3/2 of Si in C4H12NSi, bonded to 2 H and N, and to Si of the surface; its sort is unchecked against measurements", "r²SCAN": 104.88, "HSE06": 104.91, "PBEsol": 104.86}], "agreement": {"margin": 0.1, "all methods": {"on_each_member's_sign": {"agree": 2, "disagree": 0}, "on_each_pair's_order": {"agree": 1, "disagree": 0}}, "HSE06 against r²SCAN": {"on_each_member's_sign": {"agree": 2, "disagree": 0}, "on_each_pair's_order": {"agree": 1, "disagree": 0}, "mean_difference": 0.035, "mean_absolute_difference_as_percent_of_the_mean_size": 0.0, "mean_absolute_difference_in_changes_between_members_as_percent_of_their_mean_size": 1.5}, "PBEsol against r²SCAN": {"on_each_member's_sign": {"agree": 2, "disagree": 0}, "on_each_pair's_order": {"agree": 1, "disagree": 0}, "mean_difference": -0.04, "mean_absolute_difference_as_percent_of_the_mean_size": 0.0, "mean_absolute_difference_in_changes_between_members_as_percent_of_their_mean_size": 5.9}}}, {"quantity": "shift from the substrate's own line, of a surface atom that the species has changed, in eV", "methods_and_checks": ["Plane-wave PAW DFT in VASP 6.6.1, as the difference of total energies with and without a core hole, corrected on a surface for the hole's periodic images. Each functional takes the same structure, which r²SCAN+rVV10 in our DFT code relaxed, mostly from a learned potential's proposal. Each element's binding energies are tied to one measured line, so the functionals' agreement on their size shows little, and it's their changes between members that test them. The runs have a frozen core, and on our test molecules r²SCAN's 2p shifts of Al, Si, P and S were on average 6 to 7% larger than all-electron PySCF's, by up to 0.6 eV, and some metals' were off by as large a share or more. A small shift whose initial- and final-state parts nearly cancel can be off by a larger one. A member with unlike atoms of an element gives the sort that its note names. Unless the quantity names an element, that atom can be of another element from one member to the next, as the one that binds comes first. Outside metals each face has its own zero, its vacuum level, so a change of binding energy between faces includes that of their potentials, and spectra wouldn't show it as it stands. Members can differ in their site and coverage, and their own records have the known errors."], "members": [{"member": "Cl", "note": "2p3/2 of surface Si bonded to Si and 2 Ge, and to Si of the species; its sort is unchecked against measurements", "r²SCAN": 0.03, "HSE06": 0.05, "PBEsol": 0.03}, {"member": "NEt₂", "note": "2p3/2 of surface Si bonded to 3 Ge, and to Si of the species; its sort is unchecked against measurements", "r²SCAN": -0.14, "HSE06": -0.12, "PBEsol": -0.14}], "agreement": {"margin": 0.1, "all methods": {"on_each_member's_sign": {"agree": 1, "disagree": 0, "too_close_to_tell": 1}, "on_each_pair's_order": {"agree": 1, "disagree": 0}}, "HSE06 against r²SCAN": {"on_each_member's_sign": {"agree": 1, "disagree": 0, "too_close_to_tell": 1}, "on_each_pair's_order": {"agree": 1, "disagree": 0}, "mean_difference": 0.02, "mean_absolute_difference_as_percent_of_the_mean_size": null, "mean_absolute_difference_in_changes_between_members_as_percent_of_their_mean_size": 0.0}, "PBEsol against r²SCAN": {"on_each_member's_sign": {"agree": 1, "disagree": 0, "too_close_to_tell": 1}, "on_each_pair's_order": {"agree": 1, "disagree": 0}, "mean_difference": 0.0, "mean_absolute_difference_as_percent_of_the_mean_size": null, "mean_absolute_difference_in_changes_between_members_as_percent_of_their_mean_size": 0.0}}}]}